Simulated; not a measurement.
{"formula": "KTl2PdF6", "space_group": "P2_1/c", "property": "electric field gradients and quadrupole couplings", "method": {"name": "r²SCAN", "program": "dft", "known_error": "In our tests on 74 crystals, none a known magnet or with a U, 83 quadrupole couplings lay typically 10% from the measured ones, but small ones can be far off, and in four salts with nearly degenerate d orbitals Fe's Mössbauer splittings were mostly 1.6 to 3 times too large."}, "notes": ["The gradients are for atoms at rest. Vzz is the tensor's principal value of largest size. A coupling is the size of eQVzz/h, for the isotope's tabulated quadrupole moment Q (Stone, IAEA, INDC(NDS)-0833, 2021). A site's number counts its element's sites in the structure's order.", "Spin–orbit coupling is left out, which can move the gradients at and beside Tl. In our tests it moved some heavy elements' by next to nothing, and Bi's in Bi₂Se₃ by over half.", "We haven't compared a gradient at Tl with measurement, so the known error doesn't cover it.", "The gradients are those of the magnetic state, whose order, uneven filling of the orbitals or slight distortion can give a site a gradient or an asymmetry that the structure's symmetry forbids. Where it makes a site's atoms differ, the largest is given. An NQR line leaves out the hyperfine field of that order, which would split it.", "The remaining notes are on the crystal's structure and ground state.", "r²SCAN can choose the wrong magnetic order, or give one to a crystal that really has none."], "caution": "Some of these results are doubtful; see the notes after them.", "values": {"sites": {"K": {"Vzz_1e21_V_per_m2": -1.92, "asymmetry": 0.99, "isotope": "39K", "quadrupole_coupling_size_MHz": 2.81, "highest_NQR_line_MHz": 1.62}, "Tl": {"Vzz_1e21_V_per_m2": -6.55, "asymmetry": 0.2}, "Pd": {"Vzz_1e21_V_per_m2": null}, "F1": {"Vzz_1e21_V_per_m2": 17.1, "asymmetry": 0.05}, "F2": {"Vzz_1e21_V_per_m2": 15.2, "asymmetry": 0.08}, "F3": {"Vzz_1e21_V_per_m2": 6.78, "asymmetry": 0.12}}}, "structure": {"cell": {"a": 6.521, "b": 5.927, "c": 10.979, "beta": 121.82}, "sites": [["K", "2a", 0, 0, 0], ["Tl", "4e", 0.2803, 0.006, 0.7565], ["Pd", "2d", 0.5, 0, 0.5], ["F", "4e", 0.218, 0.1647, 0.4705], ["F", "4e", 0.3476, 0.7126, 0.5003], ["F", "4e", 0.3443, -0.0307, 0.2679]], "relaxed_in": "r²SCAN", "starting_structure": "a calculated one from the Alexandria database"}, "ground_state": {"method": "r²SCAN", "program": "dft", "energy_above_hull_meV_per_atom": 53, "magnetic_order": "antiferromagnetic", "kind_of_order_is_decided_in_this_method": false}, "notes_on_the_results": {"notes": ["In 10²¹ V/m², Vzz comes out as −14.6 (asymmetry 0.18) at Pd. That isn't given as a value, since it's what is left of large parts that cancel, on which our codes have disagreed.", "Where the asymmetry is near 1, Vzz's sign and axis say little.", "The remaining notes are on the crystal's structure and ground state.", "The crystal's relaxation moved far from the starting structure.", "The magnetic order is undecided, since the lowest states are too close to rank with confidence.", "Without a U, the gap in r²SCAN of a compound with moments on an open d shell can be several times too narrow."]}, "run_times": {"this_property": ["r²SCAN single point with electric field gradients (20 atoms, 120 k-points, spin-polarised): 22 s on 16 vCPUs (AMD EPYC)."]}}